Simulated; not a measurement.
{"formula": "BiPS4", "space_group": "Ibca", "property": "point defect", "of": {"defect": "Zr on Bi's site", "site": ["Bi", "8e", 0, 0.25, 0.1059]}, "method": {"name": "HSE06 supercell at one k-point, with the atoms held where r²SCAN+rVV10 left them after a search in PBEsol, and corrected for its size", "program": "VASP 6.6.1, with our DFT code for the band gap and the permittivities, and pydefect 0.10.1 for the correction", "known_error": "Twenty donors' levels were 0.13 eV from measured ones on average, but the eight deeper than 0.1 eV were 0.3 off and the worst 1.2."}, "notes": ["Only the nearest neighbours are listed, so longer bonds may be left out.", "The remaining notes are on the crystal's structure and ground state.", "Without spin–orbit coupling, the gap in r²SCAN+rVV10 of a compound of Pb, Bi or Po can be far wider than the real one, as it is in PbTe and Bi₂Te₃.", "With spin–orbit coupling a gap in r²SCAN+rVV10 is usually too narrow, so it needn't be nearer the real one than the gap without."], "caution": "Some of these results are doubtful; see the notes after them.", "values": {"host_band_gap_eV": 2.29, "stable_charges": [1, 0], "further_charges_may_be_stable": true, "transition_levels": [{"charges": "+1/0", "above_valence_band_eV": 2.19, "below_conduction_band_eV": 0.1}]}, "structure": {"cell": {"a": 11.058, "b": 10.6, "c": 19.535}, "sites": [["Bi", "8e", 0, 0.25, 0.1059], ["Bi", "8e", 0, 0.25, 0.3624], ["P", "8c", 0.0366, 0, 0.25], ["P", "8d", 0.25, 0.2814, 0], ["S", "16f", 0.0707, 0.0046, 0.6646], ["S", "16f", 0.0958, 0.1108, 0.4964], ["S", "16f", 0.1409, 0.1584, 0.2578], ["S", "16f", 0.2404, 0.1738, 0.0864]], "relaxed_in": "r²SCAN+rVV10", "starting_structure": "a measured one from the Crystallography Open Database"}, "ground_state": {"method": "r²SCAN+rVV10", "program": "our DFT code", "energy_above_hull_meV_per_atom": 0, "magnetic_order": "none"}, "notes_on_the_results": {"notes": ["Charges from +1 to −1 were calculated, in a supercell of 48 atoms whose images lie 10.6 Å apart. There, at one mean-value k-point, away from Γ, VASP relaxed 13 defect structures with PBEsol, and then, with r²SCAN+rVV10, the best at each charge that the defect held. A relaxation stops, often at its first step in the second functional, once it is predicted to gain under 4 meV more in the first or 8 meV in the second, and that gain is counted. One that runs out of steps may have up to 50 meV left. The size correction (after Kumagai and Oba) uses a static permittivity taken as 25 to 96 by axis. In our DFT code's perturbation theory with r²SCAN a polar vibration is too near zero in frequency to fix the permittivity, and that vibration is taken as real and very soft. Of two sites it is on the one that is lowest at a charge of +1, by 0.25 eV in PBEsol. Its other charges were started only there, and on another site its levels may differ.", "VASP then ran HSE06 on three of the defect's structures and on the perfect cell, with the atoms held. Those are the states that were stable in r²SCAN or might become so, with any other spin that lay lowest in PBEsol but that neither of the two could hold, and the hybrid hasn't tested any other charge. The valence-band top is the perfect cell's highest level, moved by r²SCAN's step from its k-point to the true top, and the gap of 2.3 eV is HSE06's by our DFT code. These values leave out spin–orbit coupling, which narrows the ground state's gap by 0.38 eV.", "As the Fermi level rises through the gap, the defect's charge goes from +1 to 0. (+1/0) lies 2.19 eV above the valence-band top and 0.10 eV below the conduction-band bottom. No negative state was found to be stable in the gap (but no starting structure put a second electron into the first one's distortion).", "Counting from the valence-band top, the study from r²SCAN+rVV10's energies, in the same gap, has (+1/0) at 2.01 eV. That study's energy at a charge of 0 isn't plain r²SCAN's, whose self-interaction tends to spread a carrier. The trapped electron's energy is taken from its orbital, as calculated in the same structure without that carrier. Not all of that study's levels are settled.", "At a charge of +1, it has 8 S at 2.60 to 2.95 Å, where Bi had 6 S at 2.80 to 2.95 Å, and lies 0.3 Å off the site. At a charge of 0, with one unpaired electron and 59% of the atoms' spin on one Bi, it has 8 S at 2.58 to 2.98 Å, where Bi had 6 S at 2.80 to 2.95 Å, and lies 0.4 Å off the site.", "Where Zr has a partly filled d or f shell, its levels are less sure, since its structures and spins come from semilocal functionals, and a hybrid too can misplace such a shell. At a charge of −1 the extra electrons spread widely from each of the search's usual starting structures that settled in PBEsol, whose conduction band lies too low. So four distorted starting structures were relaxed again at a k-point where that band lies 0.29 eV higher. The lowest structure that kept those electrons localised gave no such state back at the usual k-point, with its atoms held. A DX centre isn't ruled out.", "The remaining notes are on the crystal's structure and ground state.", "An estimate puts this formula's other structure higher. It rests on a stored DFT result in our DFT code's r²SCAN+D4, shifted by a fit to the scale of our DFT code's r²SCAN+rVV10. Only the shift depends on a structure that a learned potential relaxed.", "The ground state's band edges weren't searched for again with spin–orbit coupling, so its gap with that may be too wide."]}, "run_times": {"this_property": ["Our DFT code, r²SCAN single point (48 atoms, 12 k-points): 49 s on 4 vCPUs (AMD EPYC).", "Our DFT code, r²SCAN single point (48 atoms, 32 k-points): 18 s on 16 vCPUs (AMD EPYC).", "Our DFT code, r²SCAN single point with band energies, 4 runs (48 atoms): from 14 s (12 k-points, bands at 4 k-points) to 41 s (12 k-points, bands at 37 k-points) on 16 vCPUs (AMD EPYC), summing to 89 s.", "Our DFT code, HSE06 single point with band energies (48 atoms, 9 k-points, bands at 2 k-points): 4.8 min on 32 vCPUs (AMD EPYC).", "Our DFT code, r²SCAN DFPT Γ-point phonons, permittivity and Born charges with their ground state (48 atoms, 16 k-points, further k-points of its own for the field's response): 6.0 min on 16 vCPUs (AMD EPYC).", "Our DFT code, r²SCAN DFPT Γ-point phonons with their ground state (48 atoms, 72 k-points): 21 min on 16 vCPUs (AMD EPYC).", "pydefect, finite-size charge corrections, 20 runs: 2 to 3 s each on 4 vCPUs (AMD EPYC), summing to 44 s.", "Its runs, timed or not, include those on the perfect crystal, and the semilocal search for the defect's structures."]}}